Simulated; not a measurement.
{"formula": "BiAuSe", "space_group": "P3m1", "property": "electric field gradients and quadrupole couplings", "method": {"name": "r²SCAN+rVV10", "program": "dft", "known_error": "These runs use's own PAW data, which differ from the ground state's."}, "notes": ["Spin–orbit coupling is left out, which can move the gradients at and beside Bi and Au. In our tests it moved some heavy elements' by next to nothing, and Bi's in Bi₂Se₃ by over half."], "caution": "Some of these results are doubtful; see the notes after them.", "structure": {"cell": {"a": 4.061, "c": 5.06}, "sites": [["Bi", "1a", 0, 0, 0], ["Au", "1b", "1/3", "2/3", 0.3203], ["Se", "1c", "2/3", "1/3", 0.6032]], "relaxed_in": "r²SCAN+rVV10", "starting_structure": "a calculated one from the Alexandria database"}, "values": {"sites": {"Bi": {"Vzz_1e21_V_per_m2": 5.46, "asymmetry": 0.0, "Vzz_axis": "along c", "isotope": "209Bi", "quadrupole_coupling_size_MHz": 55.7, "highest_NQR_line_MHz": 9.28}, "Au": {"Vzz_1e21_V_per_m2": -2.21, "asymmetry": 0.0, "isotope": "197Au", "quadrupole_coupling_size_MHz": 29.2, "highest_NQR_line_MHz": 14.6}, "Se": {"Vzz_1e21_V_per_m2": 4.54, "asymmetry": 0.0}}}, "ground_state": {"method": "r²SCAN+rVV10", "program": "dft", "energy_above_hull_meV_per_atom": 93, "magnetic_order": "none"}, "notes_on_the_results": {"notes": ["The gradients are for atoms at rest. Vzz is the tensor's principal value of largest size. A coupling is the size of eQVzz/h, for the isotope's tabulated quadrupole moment Q (Stone, IAEA, INDC(NDS)-0833, 2021, and for Bi arXiv:2503.19488).", "By Löwdin's projections in the DFT code, Bi's p orbital along the axis of Vzz holds 0.91 electrons, and the two across it 0.95 each on average. These counts move charge from anions to cations, so they compare only between sites with like neighbours, and to about 0.03 electron. In our tests an imbalance of under 0.2 electron followed the gradient poorly.", "The gradient at Au is less sure than the known error says. Those of linear gold(I) were 11 to 38% too small, and those of square-planar gold(III) up to 1.9 mm/s off, most of all where the measured one is near zero.", "At Au and Se, a coarser mesh of k-points may change the gradient by up to a quarter, or by 0.04 × 10²¹ V/m² where it is small."]}, "run_times": {"this_property": ["r²SCAN+rVV10 single point with electric field gradients (3 atoms, 16,896 k-points): 91 s on 4 vCPUs (Intel Xeon).", "r²SCAN+rVV10 single point with electric field gradients on a coarser k-mesh as a check (3 atoms, 6,174 k-points): 2.2 min on 4 vCPUs (Intel Xeon).", "r²SCAN+rVV10 single point (3 atoms, 3,328 k-points): 23 s on 4 vCPUs (AMD EPYC).", "Together these used 16 vCPU-minutes."]}}